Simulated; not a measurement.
{"formula": "In2AlF9", "space_group": "P321", "property": "Seebeck coefficient against doping and temperature", "of": {"carriers": "holes"}, "method": {"name": "Boltzmann equation at a constant relaxation time, on r²SCAN's bands with spin–orbit coupling", "program": "The DFT code and BoltzTraP2 26.3.1", "known_error": "In our only tests with gaps over 1 eV in r²SCAN, on three oxides and TiCoSb, whose gaps reach 2.2 eV, it fell short of all 14 measured coefficients, typically by a third."}, "notes": ["BoltzTraP2 interpolated the bands from 122 k-points that symmetry leaves distinct, and misses further points near the edges by about 1 meV.", "Each mass is that of one parabolic band with as many holes and the same conductivity or Seebeck coefficient.", "The values without an axis are for grains of all orientations side by side.", "While one sign of carrier conducts, the coefficient depends on how the relaxation time changes with energy, and not on its length. The second set of values has scattering in proportion to the density of states, which in doped crystals missed measurements by more, nearly always falling short, and sometimes had the wrong sign.", "Doping only moves the Fermi level in the static crystal's bands, which is crude at 10²¹ per cm³. Phonon drag and polarons are left out, and whether the crystal can be so doped or so heated isn't calculated.", "The remaining notes are on the crystal's structure and ground state.", "The gap of a halide in r²SCAN is typically 25 to 35% too narrow, by our tests."], "caution": "Some of these results are doubtful; see the notes after them.", "structure": {"cell": {"a": 5.542, "c": 6.933}, "sites": [["In", "2d", "1/3", "2/3", 0.3164], ["Al", "1a", 0, 0, 0], ["F", "3f", 0.5434, 0, 0.5], ["F", "6g", 0.1501, 0.3089, 0.1491]], "relaxed_in": "r²SCAN", "starting_structure": "a calculated one, made by putting other elements into a structure from the Materials Project or the Crystallography Open Database and relaxing it with the learned potential PET-OMat"}, "values": {"net_doping_per_cm3": [1e+18, 1e+19, 1e+20, 1e+21], "seebeck_coefficient_microvolt_per_K": {"300 K": [807, 609, 410, 212], "600 K": [856, 657, 459, 260], "900 K": [885, 686, 488, 289]}, "seebeck_coefficient_with_scattering_by_density_of_states_microvolt_per_K": {"300 K": [755, 557, 362, 181], "600 K": [829, 631, 433, 236], "900 K": [864, 666, 468, 269]}, "seebeck_coefficient_by_axis_microvolt_per_K": {"a": {"300 K": [811, 612, 414, 215], "600 K": [860, 661, 463, 264], "900 K": [889, 691, 492, 293]}, "c": {"300 K": [799, 601, 402, 204], "600 K": [846, 648, 449, 250], "900 K": [874, 676, 477, 278]}}, "conductivity_over_relaxation_time_1e18_per_ohm_m_s": {"300 K": [0.0063, 0.063, 0.63, 6.2], "600 K": [0.0048, 0.048, 0.48, 4.6], "900 K": [0.0037, 0.037, 0.37, 3.6]}, "conductivity_over_relaxation_time_by_axis_1e18_per_ohm_m_s": {"a": {"300 K": [0.0065, 0.065, 0.65, 6.4], "600 K": [0.0051, 0.051, 0.51, 5.0], "900 K": [0.004, 0.04, 0.4, 3.9]}, "c": {"300 K": [0.0059, 0.059, 0.59, 5.7], "600 K": [0.0042, 0.042, 0.42, 4.0], "900 K": [0.0031, 0.031, 0.31, 2.9]}}, "fermi_level_below_the_valence_band_top_eV": {"300 K": [-0.17, -0.11, -0.05, 0.01], "600 K": [-0.41, -0.29, -0.17, -0.05], "900 K": [-0.66, -0.48, -0.3, -0.12]}, "conductivity_mass_in_electron_masses": {"300 K": [4.5, 4.5, 4.5, 4.6], "600 K": [5.8, 5.8, 5.9, 6.1], "900 K": [7.6, 7.6, 7.7, 7.9]}, "seebeck_mass_in_electron_masses": {"300 K": [11, 11, 11, 11], "600 K": [8.3, 8.3, 8.2, 7.9], "900 K": [6.9, 6.9, 6.9, 6.7]}, "highest_power_factor_over_relaxation_time_1e10_W_per_m_K2_s": {"300 K": 28, "600 K": 31, "900 K": 30}, "doping_at_that_power_factor_per_cm3": {"300 K": 1e+21, "600 K": 1e+21, "900 K": 1e+21}, "seebeck_coefficient_at_that_power_factor_microvolt_per_K": {"300 K": 212, "600 K": 260, "900 K": 289}, "gap_of_these_bands_eV": 5.53}, "ground_state": {"method": "r²SCAN", "program": "dft", "energy_above_hull_meV_per_atom": 27, "magnetic_order": "none"}, "notes_on_the_results": {"notes": ["The bands have a gap of 5.53 eV, against a gap of 5.54 eV without spin–orbit coupling.", "Within 0.3 eV of their top, the valence bands have maxima at A (one valley), at A (one valley, 0.02 eV lower), at A (one valley, 0.07 eV lower) and at K (2 valleys, 0.23 eV lower). Valleys with a barrier of under 15 meV between them count as one.", "The highest power factor is sought among the dopings of 10¹⁷ to 10²¹ per cm³ that give the coefficient the carriers' own sign, and leave the Fermi level within 0.5 eV of the gap. At 300, 600 and 900 K it is still rising at one of those limits."]}, "run_times": {"this_property": ["r²SCAN+SOC single point with band energies, 3 runs (12 atoms, 4×4×4 k-mesh): from 13 s (bands at 18 k-points) to 30 s (bands at 106 k-points) on 16 vCPUs (Intel Xeon), summing to 63 s.", "BoltzTraP2, band interpolation and Boltzmann transport (12 atoms, 34 bands, 122 irreducible k-points): 9 s on 4 vCPUs (AMD EPYC).", "BoltzTraP2, band interpolation and search for valleys (12 atoms, 34 bands, 122 irreducible k-points): 3 s on 4 vCPUs (AMD EPYC).", "Together these used 18 vCPU-minutes."]}}